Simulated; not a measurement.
{"formula": "LaAuZn2", "space_group": "F-43m", "property": "Mössbauer parameters", "of": {"nucleus": "197Au"}, "method": {"name": "r²SCAN", "program": "dft", "known_error": "In our tests on ten salts, and no alloy, its splittings missed the measured ones by 0.4 mm/s on average, and by as much where they were small."}, "notes": ["The parameters are for atoms at rest. They are calculated with harder PAW data than usual. Velocities are for the γ ray of 77.3 keV.", "The line was fitted to shifts from −1.47 to +2.45 mm/s, so one outside that range may be further off.", "The values leave out spin–orbit coupling."], "structure": {"cell": {"a": 6.958}, "sites": [["La", "4a", 0, 0, 0], ["Au", "4c", 0.25, 0.25, 0.25], ["Zn", "4b", 0.5, 0.5, 0.5], ["Zn", "4d", 0.75, 0.75, 0.75]], "relaxed_in": "r²SCAN", "starting_structure": "a guess, made by putting other elements into a known structure and scaling its cell"}, "values": {"sites": {"Au": {"isomer_shift_mm_per_s": null, "quadrupole_splitting_mm_per_s": 0}}}, "ground_state": {"method": "r²SCAN", "program": "dft", "energy_above_hull_meV_per_atom": 168, "magnetic_order": "none"}, "notes_on_the_results": {"notes": ["At Au the isomer shift comes out as +5.57 mm/s.", "By Löwdin's projections, Au's d orbitals hold 9.62 electrons. These counts move charge from anions to cations, so they compare only between sites with like neighbours, and to about 0.03 electron.", "The isomer shift is against a source in Pt, from the density at the nucleus by a straight line that is fitted to the measured shifts of 12 sites. It misses those by nearly a fifth of their range, so the shift isn't given as a value.", "The remaining notes are on the crystal's structure and ground state.", "Another structure of this formula, one from Alexandria in space group Cmcm, lies 149 meV per atom below the crystal."]}, "run_times": {"this_property": ["r²SCAN single point with electric field gradients, 2 runs (4 atoms, 800 eV cutoff): 65 s (17×17×17 k-mesh) and 1.9 min (23×23×23 k-mesh) on 4 vCPUs (Intel Xeon).", "r²SCAN single point (4 atoms, 14×14×14 k-mesh): 20 s on 4 vCPUs (Intel Xeon).", "Together these used 13 vCPU-minutes."]}}